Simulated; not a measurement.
{"formula": "Rb3Co(CN)6", "space_group": "P2_1/c", "property": "large polarons", "method": {"name": "r²SCAN, by Fröhlich's model and Feynman's solution of it, from the band masses, the Born charges and the vibrations at Γ", "program": "dft", "known_error": "In our tests on six simple semiconductors and halides, the electrons' coupling lay within 20% of the value that follows from measurements in five (listed by Devreese, arXiv:cond-mat/0004497) and was half of it in CuCl (whose measured phonon we took from memory), and holes, edges of d or f bands and compounds of Pb, Bi or Po weren't tested."}, "notes": ["Masses are in electron masses, at the polar phonons' energy from each band edge, and α is the Fröhlich coupling. The model leaves out short-range forces, which can trap a carrier whatever its α.", "Here k is in the reciprocal vectors of the cell that is given.", "The remaining notes are on the crystal's structure and ground state.", "The gap in r²SCAN is typically 20 to 30% too narrow, by our tests.", "r²SCAN puts the magnetic metals Cr, Fe and Co too low in energy beside many of their compounds, so this crystal's energy above the hull may be too high."], "structure": {"cell": {"a": 7.242, "b": 10.615, "c": 8.688, "beta": 108.04}, "sites": [["Rb", "2a", 0, 0, 0], ["Rb", "4e", 0.4986, 0.2281, 0.1269], ["Co", "2c", 0, 0, 0.5], ["C", "4e", 0.1163, 0.6592, 0.0228], ["C", "4e", 0.1738, 0.0556, 0.3925], ["C", "4e", 0.181, 0.0463, 0.6983], ["N", "4e", 0.1952, 0.7439, 0.5406], ["N", "4e", 0.2811, 0.0895, 0.3254], ["N", "4e", 0.2936, 0.0731, 0.8219]], "relaxed_in": "r²SCAN", "starting_structure": "a calculated one from the Materials Cloud three-dimensional crystals database, as copied in the data set Massive Atomic Diversity"}, "values": {"electron_frohlich_coupling": null, "electron_polaron_binding_meV": null, "electron_polaron_mass_m_e": null, "hole_frohlich_coupling": null, "hole_polaron_binding_meV": null, "hole_polaron_mass_m_e": null, "mean_longitudinal_polar_phonon_meV": 16}, "ground_state": {"method": "r²SCAN", "program": "dft", "energy_above_hull_meV_per_atom": 38, "magnetic_order": "none"}, "notes_on_the_results": {"notes": ["ε∞ is 2.39 and ε₀ is 5.19, and 1/ε∞ − 1/ε₀, as a mean over directions, is 0.222. The longitudinal polar modes that screen most lie between 6 and 24 meV. One mean stands for them only roughly.", "Electrons, at a point near k = (0.3, 0, −0.3): the conductivity mass is 3.1, and α uses ⟨√m⟩² = 13. Summed over the polar modes, α is 24.62, and with a mean phonon of 16 meV the length √(ħ/2mω) is 4.4 Å. The polaron is bound by 1040 meV, and its mass is 1900. With the band's anisotropy, the coupling is taken to add to the polaron's mass as α = 14.13 would in a round band. By direction and band, the masses run from about 7.4 to 47 or more, so one mass stands for them only roughly. The polaron's binding and mass are unsure, since so strongly coupled a carrier may well trap itself and hop, which a large polaron's model doesn't describe. None of these numbers for the electrons counts as a value, since in some directions their band turns back short of the energy at which its mass is fitted, which can make the conductivity mass several times too light, and since in r²SCAN another valley at the zone-boundary point k = (0.5, 0.5, −0.5), or a flat stretch of the band, lies within 0.05 eV of their edge, and the model leaves that out.", "Holes, at the zone-boundary point k = (0.5, 0, 0): the conductivity mass is 8.4, and α uses ⟨√m⟩² = 11, over 2 bands. Summed over the polar modes, α is 22.92, and with a mean phonon of 16 meV the length √(ħ/2mω) is 4.6 Å. The polaron is bound by 922 meV, and its mass is 89000. With the band's anisotropy, the coupling is taken to add to the polaron's mass as α = 27.44 would in a round band. The bands' mixing, which is left out, would make the polaron heavier. By direction and band, the masses run from about 4.4 to 55 or more, so one mass stands for them only roughly. The polaron's binding and mass are unsure, since so strongly coupled a carrier may well trap itself and hop, which a large polaron's model doesn't describe. None of these numbers for the holes counts as a value, since in r²SCAN another valley at the zone-boundary point k = (0.5, 0.5, −0.5), or a flat stretch of the band, lies within 0.05 eV of their edge, and the model leaves that out."]}, "run_times": {"this_property": ["r²SCAN DFPT Γ-point phonons, permittivity and Born charges with their ground state (32 atoms, 20 k-points, further k-points of its own for the field's response): 4.6 min on 16 vCPUs (Intel Xeon).", "r²SCAN single point with band energies, 7 runs (32 atoms, 20 k-points): from 5 s (bands at 5 k-points) to 54 s (bands at 196 k-points) on 16 vCPUs, summing to 2.3 min.", "Together these used 1.8 vCPU-hours."]}}